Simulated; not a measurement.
{"formula": "Tl2InUS4", "space_group": "P2/m", "property": "band gap", "method": {"name": "HSE06, without phonons or spin–orbit coupling", "program": "dft", "known_error": "In our tests HSE06 left no gap in two magnets that are measured to have one of about 1 eV or more."}, "notes": ["The calculation keeps the crystal's symmetry, so it could miss a gap that needs orbitals or charges to order, or atoms to pair.", "The remaining notes are on the crystal's structure and ground state.", "A partly filled 5f shell has several states in r²SCAN, and a calculation can end in one that is up to 0.1 eV per atom above the lowest, with another gap and another ranking of the magnetic orders.", "The ground state's moments on uranium are the spins alone, without the orbital moments that spin–orbit coupling brings. The real moments on uranium, and their order, may be quite different, or they may vanish.", "r²SCAN puts the filled 5f levels of uranium too high and the empty ones too low, which can close a gap, and then makes its magnetic order unreliable.", "r²SCAN+rVV10 can give a metal moments that are too large, or that the real one lacks, and can choose the wrong order."], "caution": "Some of these results are doubtful; see the notes after them.", "values": {"band_gap_eV": 0.0}, "structure": {"cell": {"a": 7.02, "b": 3.947, "c": 7.78, "beta": 107.17}, "sites": [["Tl", "1a", 0, 0, 0], ["Tl", "1e", 0.5, 0.5, 0], ["In", "1f", 0, 0.5, 0.5], ["U", "1g", 0.5, 0, 0.5], ["S", "2m", 0.22, 0, 0.6936], ["S", "2n", 0.2645, 0.5, 0.2969]], "relaxed_in": "r²SCAN+rVV10", "starting_structure": "a calculated one from the Alexandria database"}, "ground_state": {"method": "r²SCAN+rVV10", "program": "dft", "energy_above_hull_meV_per_atom": 63, "band_gap_eV": 0.0, "band_gap_with_spin_orbit_eV": 0.0, "magnetic_order": "ferromagnetic"}, "notes_on_the_results": {"notes": ["Neither spin has a gap at the Fermi level in HSE06.", "HSE06's state is the lower of two that were found with the d or f orbitals filled differently, by 2 meV per atom.", "The remaining notes are on the crystal's structure and ground state.", "The crystal's relaxation moved far from the starting structure.", "Spin–orbit coupling takes the ground state's density of states at the Fermi level from 0.24 to 0.30 per eV per atom."]}, "run_times": {"this_property": ["HSE06 single point with band energies, 2 runs (8 atoms, 72 k-points, bands at 9 k-points, spin-polarised): 7.4 to 9.0 min each on 16 vCPUs (Intel Xeon).", "PBEsol+U single point, 4 runs (8 atoms, 12 k-points, spin-polarised): 11 s to 2.2 min each on 4 vCPUs (Intel Xeon), summing to 3.1 min.", "PBEsol+U search for the lowest filling of the orbitals (8 atoms, 12 k-points, spin-polarised, light settings): 1.8 min on 4 vCPUs (Intel Xeon).", "Together these used 4.7 vCPU-hours."]}}